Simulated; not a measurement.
{"formula": "BaO", "space_group": "Fm-3m", "property": "relaxed structure and ground state", "method": {"name": "PBEsol", "program": "VASP 6.6.1", "in_general": "The crystal is relaxed with density functional theory in VASP, a plane-wave PAW code, using PBEsol, a GGA functional, with spin. DFT starts from a learned potential's guess (PET-MAD or PET-OMat) where that lies near the starting structure, and from the starting structure too where the guess goes far. A few collinear magnetic orders are tried wherever a moment survives, and the relaxation keeps the starting symmetry unless such an order lowers it. All this is at 0 K, for perfectly ordered crystals, without zero-point energy, spin–orbit coupling, a Hubbard U or long-range dispersion forces. VASP gives the energies, forces and stresses, and our own optimiser moves the atoms and the cell, with the stress corrected for the finite cutoff."}, "values": {"volume_Å3_per_atom": 20.7, "density_g_per_cm3": 6.15, "formation_energy_eV_per_atom": -2.604, "band_gap_eV": 1.84, "least_direct_gap_eV": 1.84, "magnetic_order": "none"}, "structure": {"cell": {"a": 5.492}, "sites": [["Ba", "4a", 0, 0, 0], ["O", "4b", 0.5, 0.5, 0.5]], "relaxed_in": "PBEsol", "starting_structure": "a measured one from the Crystallography Open Database", "before_relaxation": {"space_group": "Fm-3m", "cell": {"a": 5.523}, "sites": [["Ba", "4a", 0, 0, 0], ["O", "4b", 0.5, 0.5, 0.5]]}}, "measured": ["Measured at an unlisted temperature: a = 5.523 Å (Wyckoff, Crystal Structures, volume 1, 1963; COD 9008599). That cell is probably in the old kX units, and so may be 0.2% too short. The relaxed volume is 1.7% smaller."], "notes_on_the_results": {"notes": ["Relaxed BaO: space group Fm-3m, 2 atoms in the primitive cell, 20.70 Å³ per atom, 6.15 g/cm³", "Neighbours: Ba has 6 O at 2.75 Å [BaO₆ octahedron]. O has 6 Ba at 2.75 Å. The shortest Ba–Ba distance is 3.88 Å.", "Formation energy: −2.604 eV per atom, from bcc Ba (space group Im-3m) and O₂ molecules.", "Magnetism: no moments survive from a start with parallel spins.", "Band gap (PBEsol): 1.84 eV, direct, at X."]}, "run_times": {"this_calculation": ["The learned potential PET-MAD, first guess at the structure, which DFT may not use (2 atoms): 9 s on 4 vCPUs (AMD EPYC).", "VASP, PBEsol single point, 2 runs (2 atoms): 8 s (5×5×5 k-mesh, spin-polarised, light settings) and 12 s (8×8×8 k-mesh) on 16 vCPUs.", "The learned potential PET-OMat, finite-difference Hessian to precondition DFT's relaxation (2 atoms): 11 s on 4 vCPUs (AMD EPYC).", "VASP, PBEsol relaxation (2 atoms, 5×5×5 k-mesh, 3 steps): 17 s on 16 vCPUs (AMD EPYC).", "VASP, PBEsol single point with band energies (2 atoms, 6×6×6 k-mesh, bands at 102 k-points): 15 s on 16 vCPUs (AMD EPYC).", "Together these used 15 vCPU-minutes."]}}